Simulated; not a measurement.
{"formula": "AuIn2S3Cl", "space_group": "R-3m", "property": "orbital make-up of the electronic states", "method": {"name": "r²SCAN, with Löwdin's projections of the states", "program": "our DFT code", "known_error": "In our tests on 61 crystals, our DFT code and VASP agreed within 0.05 eV on a centre and 1 point on a share nine times in ten, but another choice of orbitals often changes a share by 10 to 60% of itself, and typically moves a centre by 0.1 eV, or by 0.3 for an early metal's d and 0.7 for a metal's p."}, "notes": ["Our DFT code projects the states on free atoms' orbitals, made orthogonal by Löwdin's method, and our own script averages over energy, so counts and shares are approximate.", "A shell's centre is the mean energy of the middle 80% of its filled states, over all its element's atoms, and its marks are the means around their 10% and 90% points. Its count includes its share of the bonds, so a formally empty shell has one too.", "The shares of the highest filled and the lowest empty state are means over any states that are degenerate with them. Those within 0.3 eV can differ, since a flatter band nearby can outweigh that state.", "The rest of the states lies in shells that aren't named, such as most elements' outer s, or in no orbital, as between the atoms. At the lowest empty state it is so large that the named shells are a poor description. Most metals' empty p shells aren't projected on, so their neighbours' counts and shares take in part of that weight.", "These states are calculated without spin–orbit coupling, which would split Au 5d and In 5p."], "caution": "The crystal's structure or ground state is in some doubt; see the notes after the results.", "structure": {"cell": {"a": 7.727, "c": 18.893}, "sites": [["Au", "6c", 0, 0, 0.4199], ["In", "3a", 0, 0, 0], ["In", "9d", 0.5, 0, 0.5], ["S", "18h", 0.1523, 0.8477, 0.09], ["Cl", "6c", 0, 0, 0.2508]], "relaxed_in": "r²SCAN", "starting_structure": "a calculated one, made by putting other elements into a structure from the Materials Project or the Crystallography Open Database and relaxing it with the learned potential PET-OMat"}, "values": {"filled_shells": {"Au 5d": {"electrons_per_atom": 9.6, "centre_eV": -2.76, "lower_mark_eV": -4.6, "upper_mark_eV": -0.7}, "In 5s": {"electrons_per_atom": 0.9, "centre_eV": -6.16, "lower_mark_eV": -12.4, "upper_mark_eV": -2.5}, "In 5p": {"electrons_per_atom": 1.5, "centre_eV": null, "lower_mark_eV": null, "upper_mark_eV": -1.9}, "S 3p": {"electrons_per_atom": 4.7, "centre_eV": -2.97, "lower_mark_eV": -5.8, "upper_mark_eV": -0.6}, "Cl 3p": {"electrons_per_atom": 5.4, "centre_eV": -3.75, "lower_mark_eV": -5.6, "upper_mark_eV": -2.2}}, "shares_within_0.3_eV_of_the_valence_band_top_percent": {"S 3p": 61, "Au 5d": 31, "In 5p": 2, "In 5s": 1, "Cl 3p": 1, "the rest": 4}, "shares_within_0.3_eV_of_the_conduction_band_bottom_percent": {"In 5s": 34, "S 3p": 19, "Au 5d": 6, "In 5p": 1, "Cl 3p": 1, "the rest": 39}, "shares_of_the_highest_filled_state_percent": {"S 3p": 66, "Au 5d": 29, "Cl 3p": 1, "the rest": 4}, "shares_of_the_lowest_empty_state_percent": {"In 5s": 37, "S 3p": 11, "Au 5d": 6, "Cl 3p": 2, "the rest": 45}}, "ground_state": {"method": "r²SCAN", "program": "our DFT code", "energy_above_hull_meV_per_atom": 48, "magnetic_order": "none"}, "notes_on_the_results": {"notes": ["Part of In 5p lies far down, among the s bands, which pull its lower mark down to −14.3 eV, and can pull its centre too, which comes out at −6.67 eV, so neither is given as a value.", "Energies are from the valence-band top, and states are counted down to −12 eV, or −17 for In 5s, In 5p, S 3p and Cl 3p. A shell may have gaps between its marks, so its centre is a mean and needn't be a level. Weight in a distant band can pull a mark far out, and the centre too.", "The remaining notes are on the crystal's structure and ground state.", "In our tests on compounds of Rh, Ir, Pd, Pt or Au with oxygen or a halogen, so narrow a gap in r²SCAN was typically 45 to 65% narrower than HSE06's, which may itself be too wide."]}, "run_times": {"this_property": ["Our DFT code, r²SCAN single point with density of states (14 atoms, 5×5×5 k-mesh, 9×9×9 k-mesh for the density of states): 31 s on 16 vCPUs (Intel Xeon)."]}}